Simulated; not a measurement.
{"formula": "Ba2TiSe2S2", "space_group": "I4/mmm", "property": "quasiparticle band gap", "method": {"name": "G₀W₀ from HSE06, without phonons or spin–orbit coupling", "program": "dft", "known_error": "In our tests on six crystals whose gaps in r²SCAN are too narrow to start from, G₀W₀ from HSE06 without spin–orbit coupling was 0.1 to 0.5 eV wider than the measured gap."}, "notes": ["The DFT code gives the quasiparticle levels, and our own scripts extrapolate them in plane waves and k-points and interpolate them onto a denser mesh of k-points.", "Coordinates of k are in the reciprocal axes of the conventional cell."], "caution": "Some of these results are doubtful; see the notes after them.", "structure": {"cell": {"a": 4.782, "c": 16.252}, "sites": [["Ba", "4e", 0, 0, 0.3616], ["Ti", "2a", 0, 0, 0], ["Se", "4e", 0, 0, 0.1615], ["S", "4c", 0, 0.5, 0]], "relaxed_in": "r²SCAN+rVV10", "starting_structure": "a guess, made by putting other elements into another crystal's structure, and relaxing or resizing it with learned potentials"}, "values": {"band_gap_eV": 0.81, "gap_type": "direct, or nearly so", "valence_top_at": "Γ", "conduction_bottom_at": "Γ", "least_direct_gap_eV": 0.81, "numerical_error_eV": 0.07, "quasiparticle_weight_at_valence_top": 0.75, "quasiparticle_weight_at_conduction_bottom": 0.72, "gap_between_the_same_states_in_HSE06_eV": 0.46, "gap_between_the_same_states_with_bare_exchange_eV": 7.5}, "ground_state": {"method": "r²SCAN+rVV10", "program": "dft", "energy_above_hull_meV_per_atom": 0, "band_gap_eV": 0.05, "magnetic_order": "none"}, "notes_on_the_results": {"notes": ["Other k-points, in another valley or along a flat band, lie so near an edge in energy that whether the gap is direct is too close to tell. Taken at face value, the conduction band is 0.02 eV higher at a point near k = (0, 0, 0.67) than at Γ.", "On 75 k-points, with the screening and the empty bands cut off at 100 eV, G₀W₀'s gap is an unconverged 0.82 eV. Extrapolating the mesh, from 32 and 75 points, changes that by +0.04 eV. Extrapolating the basis, by runs with harder PAW files and cutoffs of up to 260 eV on a coarser mesh, and by a remainder that is fitted to higher cutoffs in small cells, changes it by −0.05 eV. The numerical error is about ±0.07 eV, mostly from the basis.", "Spin–orbit coupling leaves r²SCAN with little or no gap, so its effect isn't estimated."]}, "run_times": {"this_property": ["G₀W₀@HSE06 quasiparticle energies with their ground state, 2 runs (7 atoms, 460 bands, 100 eV screening cutoff): 70 s (16 k-points) and 91 s (32 k-points) on 4 vCPUs (Intel Xeon).", "G₀W₀@HSE06 quasiparticle energies with their ground state, 4 runs (7 atoms): from 76 s (75 k-points, 460 bands, 100 eV screening cutoff) to 3.7 min (16 k-points, 1,807 bands, 260 eV screening cutoff) on 16 vCPUs (Intel Xeon), summing to 7.5 min.", "r²SCAN+rVV10 single point with band energies (7 atoms, 243 k-points, bands at 12 k-points): 15 s on 4 vCPUs (Intel Xeon).", "r²SCAN single point, 2 runs (7 atoms): 7 s (75 k-points) and 15 s (512 k-points) on 4 vCPUs (AMD EPYC).", "r²SCAN single point with band energies, 2 runs (7 atoms, 243 k-points): 12 s (bands at 13 k-points) and 24 s (bands at 127 k-points) on 4 vCPUs (AMD EPYC).", "r²SCAN+SOC single point with band energies (7 atoms, 147 k-points, with a search for the band edges over many further k-points): 19 s on 16 vCPUs (Intel Xeon).", "r²SCAN single point with band energies (7 atoms, 243 k-points, bands at 2 k-points): 12 s on 4 vCPUs (Intel Xeon).", "Together these used 2.4 vCPU-hours."]}}